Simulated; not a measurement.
{"formula": "FeAuZn", "space_group": "P4/nmm", "property": "magnetocrystalline anisotropy and orbital moments", "method": {"name": "r²SCAN with spin–orbit coupling, in the projected form, by second variation, summed by tetrahedra", "program": "dft", "known_error": "On 20 ferromagnetic metals in our tests, given their measured structures and orders, it had the measured easy direction for 16 and the anisotropy constant within a factor of two for 10, but another order can reverse its sign. r²SCAN has no unique form for spins that can tilt. On 60 random magnets with small cells, in the DFT code but with smearing, older PAW data and coarser k-meshes, the spin–orbit part in its multicollinear form, which we trust less, differed from the projected form's by a median of 21%, and had the other sign for 6. In the projected form, second variation came within 10% of self-consistent runs for 56 of the 58 of those that had both."}, "notes": ["With so heavy an element, second variation can be a third off a self-consistent result.", "The anisotropy is for 0 K, and includes the dipolar energy. We haven't tested the orbital moments against measurements.", "The remaining notes are on the crystal's structure and ground state.", "r²SCAN puts the magnetic metals Cr, Fe and Co too low in energy beside many of their compounds, so one that has been made can seem unstable, most of all where that element is among its competing phases.", "r²SCAN can give a metal moments that are too large, or that the real one lacks, and can choose the wrong order."], "structure": {"origin_choice": 2, "cell": {"a": 3.068, "c": 9.199}, "sites": [["Fe", "2c", 0.25, 0.25, 0.0618], ["Au", "2c", 0.25, 0.25, 0.3896], ["Zn", "2c", 0.25, 0.25, 0.7785]], "relaxed_in": "r²SCAN", "starting_structure": "a calculated one from the Alexandria database"}, "values": {"anisotropy_constant_MJ_per_m3": 1.08, "anisotropy_energy_meV_per_magnetic_atom": 0.29, "easy_axis": "c", "direction_is_clear_of_the_k_point_error": true, "orbital_moments_μB": {"spins along c": {"Fe": 0.062}, "spins along a": {"Fe": 0.04}}}, "ground_state": {"method": "r²SCAN", "program": "dft", "energy_above_hull_meV_per_atom": 89, "magnetic_order": "antiferromagnetic"}, "notes_on_the_results": {"notes": ["In the calculated order, spins are parallel out to 7.90 Å, and opposed in all of the Fe–Fe pairs at 8.35 Å and in none at 8.68 Å. The real crystal's pattern can be another.", "Spin–orbit coupling is added to the collinear state by second variation. In r²SCAN the spin moments within atomic spheres are Fe ±2.83, Zn ±0.05 μB.", "The easy axis is c. Spins at right angles to it, along a, cost 0.292 meV per magnetic atom more, so K = 1.08 MJ/m³, to within about 0.05 from the k-points and how they are summed.", "In meV per magnetic atom, the energy along a less that along c is made of +0.47 from spin–orbit coupling in second variation with smearing, −0.01 from removing the smearing and −0.17 from the dipolar fields between the atoms (without a sample's shape). Half the change in each element's spin–orbit energy is Fe +0.44, Au +0.05, Zn −0.01. That splits what two elements cause together equally between them, and would add up to the first part if second order were exact.", "Orbital moments are means over a site's atoms, projected on orthogonalised (Löwdin) atomic orbitals, in second variation, and positive where parallel to the atom's spin.", "The dipolar part is summed over the spin density of the run without spin–orbit coupling. It leaves out each atom's field on itself, taking an atom to be all the points that lie nearest to it. With touching spheres as the atoms, it would be −0.16 meV per magnetic atom, in place of −0.17.", "In its projected form, r²SCAN sees the spin density only along the direction that is being tested, so a tilt of the spins away from that direction has no exchange field.", "The finest k-mesh has 6,534 points. The directions' energies are summed on it by tetrahedra, which have no smearing but converge more slowly with the k-mesh. The density, the spin and orbital moments and the elements' shares have a Gaussian smearing of 0.1 eV. The PAW data and the cutoff, of 561 eV, are the defaults of the DFT code."]}, "run_times": {"this_property": ["r²SCAN single point (12 atoms, 242 k-points, spin-polarised): 36 s on 4 vCPUs (Intel Xeon).", "NumPy and SciPy, dipolar sum over the spin density: 8 s on 4 vCPUs (Intel Xeon).", "r²SCAN single point with force-theorem magnetic anisotropy, continued from the converged state, 3 runs (12 atoms, 242 k-points, spin-polarised): from 3.0 min to 22 min (6,534-point k-mesh for the non-self-consistent bands) on 4 vCPUs (Intel Xeon), summing to 34 min.", "Together these used 2.3 vCPU-hours."]}}